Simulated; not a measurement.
{"formula": "Sr2ZnBiP", "space_group": "P2_1/m", "property": "Seebeck coefficient against doping and temperature", "of": {"carriers": "holes"}, "method": {"name": "Boltzmann equation at a constant relaxation time, on HSE06's bands with spin–orbit coupling, as our own script fitted them to its levels and r²SCAN's", "program": "The DFT code and BoltzTraP2 26.3.1", "known_error": "In our tests on 16 doped crystals with gaps under 1 eV in r²SCAN, it missed 66 measured coefficients by 20 μV/K in the median, and nine in ten by under 70."}, "notes": ["BoltzTraP2 interpolated the bands from 406 k-points that symmetry leaves distinct, and misses further points near the edges by about 1 meV.", "Each mass is that of one parabolic band with as many holes and the same conductivity or Seebeck coefficient. Those are of the holes alone, and count the undoped crystal's own among them.", "The values without an axis are for grains of all orientations side by side. In so low a symmetry the axes are the conductivity's principal ones, which are found anew at each doping and temperature.", "While one sign of carrier conducts, the coefficient depends on how the relaxation time changes with energy, and not on its length. The second set of values has scattering in proportion to the density of states, which in doped crystals missed measurements by more, nearly always falling short, and sometimes had the wrong sign.", "The highest power factor is sought among the dopings of 10¹⁷ to 10²¹ per cm³ that give the coefficient the carriers' own sign, and leave the Fermi level within 0.5 eV of the gap.", "Doping only moves the Fermi level in the static crystal's bands, which is crude at 10²¹ per cm³. Phonon drag and polarons are left out, and whether the crystal can be so doped or so heated isn't calculated.", "The remaining notes are on the crystal's structure and ground state.", "Without spin–orbit coupling, the gap in r²SCAN+rVV10 of a compound of Pb, Bi or Po can be far wider than the real one, as it is in PbTe and Bi₂Te₃.", "With spin–orbit coupling a gap in r²SCAN+rVV10 is usually too narrow, so it needn't be nearer the real one than the gap without."], "caution": "Some of these results are doubtful; see the notes after them.", "values": {"net_doping_per_cm3": [1e+18, 1e+19, 1e+20, 1e+21], "seebeck_coefficient_microvolt_per_K": {"300 K": [304, 134, 44, null], "600 K": [408, 222, 89, null], "900 K": [310, 280, 127, null]}, "seebeck_coefficient_with_scattering_by_density_of_states_microvolt_per_K": {"300 K": [239, 78, 8, null], "600 K": [333, 149, 24, null], "900 K": [341, 201, 48, null]}, "seebeck_coefficient_by_axis_microvolt_per_K": {"best conducting": {"300 K": [305, 135, 45, null], "600 K": [409, 223, 90, null], "900 K": [350, 284, 131, null]}, "second": {"300 K": [294, 125, 49, null], "600 K": [390, 209, 93, null], "900 K": [117, 284, 125, null]}, "third": {"300 K": [309, 140, 37, null], "600 K": [415, 230, 72, null], "900 K": [258, 253, 102, null]}}, "conductivity_over_relaxation_time_1e18_per_ohm_m_s": {"300 K": [0.17, 1.5, 10, null], "600 K": [0.14, 1.3, 9.6, null], "900 K": [0.22, 1.1, 8.7, null]}, "conductivity_over_relaxation_time_by_axis_1e18_per_ohm_m_s": {"best conducting": {"300 K": [0.39, 3.6, 24, null], "600 K": [0.33, 3.1, 23, null], "900 K": [0.49, 2.6, 21, null]}, "second": {"300 K": [0.063, 0.54, 3.6, null], "600 K": [0.048, 0.43, 3.4, null], "900 K": [0.084, 0.38, 3.0, null]}, "third": {"300 K": [0.051, 0.48, 3.0, null], "600 K": [0.045, 0.43, 2.7, null], "900 K": [0.077, 0.35, 2.4, null]}}, "undoped_seebeck_coefficient_microvolt_per_K": {"600 K": 318, "900 K": 213}, "undoped_seebeck_coefficient_with_scattering_by_density_of_states_microvolt_per_K": {"600 K": 556, "900 K": 369}, "undoped_seebeck_coefficient_by_axis_microvolt_per_K": {"best conducting": {"600 K": 437, "900 K": 288}, "second": {"600 K": -66, "900 K": -70}, "third": {"600 K": 159, "900 K": 123}}, "undoped_conductivity_over_relaxation_time_1e18_per_ohm_m_s": {"600 K": 0.01, "900 K": 0.16}, "undoped_conductivity_over_relaxation_time_by_axis_1e18_per_ohm_m_s": {"best conducting": {"600 K": 0.022, "900 K": 0.35}, "second": {"600 K": 0.0053, "900 K": 0.074}, "third": {"600 K": 0.0039, "900 K": 0.06}}, "undoped_carriers_of_each_sign_per_cm3": {"600 K": 5.9e+16, "900 K": 1.1e+18}, "fermi_level_below_the_valence_band_top_eV": {"300 K": [-0.02, 0.06, 0.24, null], "600 K": [-0.11, 0.02, 0.23, null], "900 K": [-0.19, -0.05, 0.19, null]}, "conductivity_mass_in_electron_masses": {"300 K": [0.17, 0.18, 0.28, null], "600 K": [0.2, 0.21, 0.29, null], "900 K": [0.25, 0.25, 0.32, null]}, "seebeck_mass_in_electron_masses": {"300 K": [0.23, 0.24, 0.32, null], "600 K": [0.26, 0.27, 0.34, null], "900 K": [0.29, 0.3, 0.35, null]}, "highest_power_factor_over_relaxation_time_1e10_W_per_m_K2_s": {"300 K": 2.8, "600 K": 7.9, "900 K": 14}, "doping_at_that_power_factor_per_cm3": {"300 K": 1e+19, "600 K": 4e+19, "900 K": 9e+19}, "seebeck_coefficient_at_that_power_factor_microvolt_per_K": {"300 K": 130, "600 K": 126, "900 K": 136}, "gap_of_these_bands_eV": 0.68}, "structure": {"cell": {"a": 7.585, "b": 4.484, "c": 9.378, "beta": 106.74}, "sites": [["Sr", "2e", 0.1946, 0.25, 0.3932], ["Sr", "2e", 0.2259, 0.25, 0.9733], ["Zn", "2e", 0.5191, 0.25, 0.74], ["Bi", "2e", 0.6938, 0.25, 0.3014], ["P", "2e", 0.8286, 0.25, 0.8235]], "relaxed_in": "r²SCAN+rVV10", "starting_structure": "a calculated one from the Alexandria database"}, "ground_state": {"method": "r²SCAN+rVV10", "program": "dft", "energy_above_hull_meV_per_atom": 3, "magnetic_order": "none"}, "notes_on_the_results": {"notes": ["The bands are r²SCAN's, corrected by a fit to HSE06's own levels at 58 k-points. Near the edges the fit misses a point that is left out of it by about 5 meV, on average.", "The bands have a gap of 0.68 eV, against a gap of 0.46 eV in r²SCAN with spin–orbit coupling. HSE06 was made self-consistent on a thin k-mesh, which can widen a narrow gap by about 0.05 eV.", "Within 0.3 eV of their top, the valence bands have maxima at Γ (one valley). Near the conduction band's bottom the fit misses one of HSE06's own levels by 25 meV.", "The undoped crystal's own electrons and holes change the coefficient by 10 μV/K or more up to 10¹⁸ per cm³ at 900 K, and the second set's often at heavier doping and lower temperature too. Those values hang on the gap, and on giving electrons and holes the same relaxation time.", "The undoped values hang on the gap, and the coefficient above all on the assumption that electrons and holes have the same relaxation time. At 600 K they hold only for a perfect crystal, since a real one's defects can outnumber so few carriers. At 300 K the gap is too wide for the sums to give them.", "A null Seebeck coefficient at one doping is where the Fermi level would lie over 0.5 eV beyond the gap, which wasn't calculated."]}, "run_times": {"this_property": ["r²SCAN single point, 2 runs (10 atoms): 10 s (36 k-points) and 22 s (120 k-points) on 4 vCPUs (AMD EPYC).", "r²SCAN single point with band energies (10 atoms, 72 k-points, bands at 134 k-points): 13 s on 16 vCPUs (AMD EPYC).", "r²SCAN single point with band energies, 2 runs (10 atoms, 72 k-points): 16 s (bands at 16 k-points) and 16 s (bands at 15 k-points) on 4 vCPUs (AMD EPYC).", "r²SCAN+SOC single point with band energies, 7 runs (10 atoms, 60 k-points): from 13 s (bands at 37 k-points) to 57 s (bands at 84 k-points) on 16 vCPUs, summing to 3.9 min.", "Gaussian-process model of a hybrid's correction to the bands, 4 runs: 2 to 3 s each on 4 vCPUs (AMD EPYC), summing to 9 s.", "HSE06+SOC single point with band energies, 3 runs (10 atoms, 12 k-points, light settings): from 64 s (bands at 20 k-points) to 66 s (bands at 16 k-points) on 16 vCPUs (AMD EPYC), summing to 3.2 min.", "BoltzTraP2, band interpolation and Boltzmann transport (10 atoms, 7 bands, 406 irreducible k-points): 14 s on 4 vCPUs (Intel Xeon).", "BoltzTraP2, band interpolation and search for valleys (10 atoms, 7 bands, 406 irreducible k-points): 11 s on 4 vCPUs (Intel Xeon).", "Together these used 2.1 vCPU-hours."]}}